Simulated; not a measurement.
{"formula": "Ag3SbS3", "space_group": "P2_1/c", "property": "electric field gradients and quadrupole couplings", "method": {"name": "r²SCAN", "program": "dft", "known_error": "In our tests on 74 crystals, 83 quadrupole couplings of various elements lay typically 10% from the measured ones, and within 25% four times in five, though small ones can be far off."}, "notes": ["The gradients are for atoms at rest. Vzz is the tensor's principal value of largest size. A coupling is the size of eQVzz/h, for the isotope's tabulated quadrupole moment Q (Stone, IAEA, INDC(NDS)-0833, 2021). A site's number counts its element's sites in the structure's order.", "Spin–orbit coupling is left out, which can move the gradients at and beside Sb. In our tests it moved some heavy elements' by next to nothing, and Bi's in Bi₂Se₃ by over half.", "The remaining notes are on the crystal's structure and ground state.", "r²SCAN puts Cu's and Ag's filled d levels too high, so such a compound's gap is typically 0.6 to 1.1 eV too narrow, and can close."], "values": {"sites": {"Ag1": {"Vzz_1e21_V_per_m2": -16.0, "asymmetry": 0.25}, "Ag2": {"Vzz_1e21_V_per_m2": -11.3, "asymmetry": 0.3}, "Ag3": {"Vzz_1e21_V_per_m2": 15.0, "asymmetry": 0.49}, "Sb": {"Vzz_1e21_V_per_m2": -25.0, "asymmetry": 0.27, "Vzz_axis": "at 59° to its shortest bond (to S)", "isotope": "121Sb", "quadrupole_coupling_size_MHz": 329, "highest_NQR_line_MHz": 97.3}, "S1": {"Vzz_1e21_V_per_m2": 8.06, "asymmetry": 0.29, "isotope": "33S", "quadrupole_coupling_size_MHz": 13.5, "highest_NQR_line_MHz": 6.85}, "S2": {"Vzz_1e21_V_per_m2": 10.6, "asymmetry": 0.22, "isotope": "33S", "quadrupole_coupling_size_MHz": 17.7, "highest_NQR_line_MHz": 8.93}, "S3": {"Vzz_1e21_V_per_m2": 9.58, "asymmetry": 0.65, "isotope": "33S", "quadrupole_coupling_size_MHz": 16.1, "highest_NQR_line_MHz": 8.58}}}, "structure": {"cell": {"a": 6.91, "b": 16.024, "c": 6.275, "beta": 116.4}, "sites": [["Ag", "4e", 0.0161, 0.2428, 0.3038], ["Ag", "4e", 0.0959, 0.5999, 0.5344], ["Ag", "4e", 0.424, 0.1888, 0.202], ["Sb", "4e", 0.3018, 0.0527, 0.6727], ["S", "4e", 0.0367, 0.6359, 0.9487], ["S", "4e", 0.2752, 0.0556, 0.2651], ["S", "4e", 0.4517, 0.6689, 0.6355]], "relaxed_in": "r²SCAN", "starting_structure": "a measured one from the Crystallography Open Database"}, "ground_state": {"method": "r²SCAN", "program": "dft", "energy_above_hull_meV_per_atom": 0, "magnetic_order": "none"}, "notes_on_the_results": {"notes": ["By Löwdin's projections, Sb's p orbital along the axis of Vzz holds 1.01 electrons, and the two across it 0.73 each on average. These counts move charge from anions to cations, so they compare only between sites with like neighbours, and to about 0.03 electron. In our tests such counts followed large changes of a gradient, but not always those of about 10%."]}, "run_times": {"this_property": ["r²SCAN single point with electric field gradients (28 atoms, 72 k-points): 18 s on 16 vCPUs (AMD EPYC).", "r²SCAN single point (28 atoms, 72 k-points): 26 s on 16 vCPUs (AMD EPYC).", "Together these used 12 vCPU-minutes."]}}